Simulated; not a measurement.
{"formula": "WO3", "space_group": "Pbcm", "property": "relaxed structure and formation energy", "method": {"name": "r²SCAN", "program": "our DFT code", "known_error": "On oxides and halides in our tests, it missed measured formation enthalpies by 0.07 eV per atom and volumes by 1% on average. Its competing phases and elements may have used any of our builds. Put on one zero, their energies agreed within 0.13 meV per atom in nine of ten, but about one magnetic run in fifty ended in another state."}, "notes": ["The values with spin–orbit coupling rest on a further run, with no atom moved. All the others leave it out. In our tests on six compounds, our DFT code and VASP differed by 0.01 eV per atom on average in the coupling's effect on the formation energy.", "The hull is built from a list of measured and predicted phases of these elements, in the same method. Most of those were relaxed by a learned potential and then loosely by DFT, which in a few left the potential's cell as it was.", "In our tests the cohesive energies of 22 transition metals missed by 0.4 eV per atom on average, and a compound carries its elements' errors in proportion.", "A label such as O1 counts that element's sites, in the structure's order.", "The formation energy is relative to bcc W and O₂ molecules.", "The gap in r²SCAN is typically 20 to 30% too narrow, by our tests."], "structure": {"cell": {"a": 3.907, "b": 7.673, "c": 7.45}, "sites": [["W", "4d", 0.0608, 0.0298, 0.25], ["O", "4a", 0, 0, 0], ["O", "4d", 0.0076, 0.2598, 0.25], ["O", "4d", 0.4906, 0.5132, 0.25]], "relaxed_in": "r²SCAN", "before_relaxation": {"source": "a calculated one from the Materials Project", "space_group": "Pbcm", "cell": {"a": 3.884, "b": 7.735, "c": 7.697}, "sites": [["W", "4d", 0.0288, 0.0117, 0.25], ["O", "4a", 0, 0, 0], ["O", "4d", 0.0014, 0.2533, 0.25], ["O", "4d", 0.494, 0.5028, 0.25]]}}, "values": {"formation_energy_eV_per_atom": -2.31, "energy_above_hull_meV_per_atom": 0, "cohesive_energy_eV_per_atom": 6.43, "band_gap_eV": 1.7, "gap_is_direct": true, "least_direct_gap_eV": 1.7, "density_g_per_cm3": 6.9, "volume_Å3_per_atom": 13.96, "magnetic_order": "none", "formation_energy_with_spin_orbit_eV_per_atom": -2.294, "band_gap_with_spin_orbit_eV": 1.61, "least_direct_gap_with_spin_orbit_eV": 1.61, "dimensions_of_bonding": 3, "is_polar": false, "nearest_neighbours_Å": {"W–O": 1.76}, "neighbours": {"W": "6 O at 1.76 to 2.16 Å [WO₆ octahedron, uneven bonds, angles 79 to 101°]", "O1": "2 W at 1.89 Å (180° apart)", "O2": "2 W at 1.78 and 2.09 Å (179° apart)", "O3": "2 W at 1.76 and 2.16 Å (172° apart)"}, "shortest_distances_of_other_pairs_Å": {"W–W": 3.78}, "lowest_mixture_of_other_formulas": [{"formula": "W25O73", "space_group": "P2/c", "share_of_atoms": 0.98, "formation_energy_eV_per_atom": -2.31, "structure_is_from": "the Materials Project"}, {"formula": "O2", "space_group": "C2/m", "share_of_atoms": 0.02, "formation_energy_eV_per_atom": -0.028, "structure_is_from": "the Materials Project"}], "energy_above_that_mixture_meV_per_atom": -45}, "measured": ["Measured on WO3 (monoclinic, P21/c): band gap 2.8 eV.", "Measured on WO3 (phase not stated): band gap 2.6 eV (direct).", "Measured on WO3 (P21/c): cohesive energy 2439.8 kJ/mol (enthalpy of atomisation at 298.15 K).", "Measured on WO3 (P21/c): cohesive energy 2439.8 kJ/mol (standard enthalpy of atomisation at 298 K).", "Measured on WO3 (P21/c): cohesive energy 2439.8 kJ/mol (atomisation enthalpy at 298 K).", "Measured on WO3 (P21/c): density 7.27 g/cm³ (X-ray density).", "Measured on WO3 (P21/c): density 7.16 g/cm³ (crystalline, approximate).", "Measured on WO3 (P21/c): density 7.16 g/cm³.", "Measured on WO3 (yellow, P21/c): formation enthalpy -840 kJ/mol (298 K).", "Measured on WO3 (P21/c): formation enthalpy -201.45 kcal/mol (298 K, yellow form).", "Measured on WO3 (P21/c): smallest direct gap 3.5 eV (direct optical gap, photoelectrochemical).", "Measured on WO3 (P21/c): volume 13.24 Å³/atom (diffraction)."], "notes_on_the_results": {"notes": ["DFT reaches this structure both by itself and after a learned potential has taken the relaxation's first steps. No distortion of lower symmetry was looked for, except any that an order of spins or orbitals brings, so the crystal may be unstable against one.", "Through its 6 O, W shares corners with 6 W (W–O–W 172 to 180°).", "The strongest bonds, judged by their lengths, form a three-dimensional network, which would be layers without the W–O bonds of 2.16 Å or more.", "Another structure of this formula, a measured one (COD 2106293) in space group P-1, lies 4 meV per atom below the crystal, which counts as a tie, and its volume is about 4% smaller.", "No moments survive from a start with parallel spins.", "The band gap is direct, at Γ. The valence bands are as high at the zone-boundary point k = (0.5, 0, 0), to within 0.01 eV. Here k is in the reciprocal axes of the conventional cell."]}, "run_times": {"relaxation_and_ground_state": ["The learned potential PET-MAD, first guess at the structure, which DFT may not use (16 atoms): 14 s on 4 vCPUs (AMD EPYC).", "Our DFT code, r²SCAN single point, 4 runs (16 atoms): from 7 s (45 k-points) to 17 s (200 k-points) on 4 vCPUs (AMD EPYC), summing to 51 s.", "Our DFT code, r²SCAN relaxation, 2 runs (16 atoms, 54 k-points, 6 steps): 14 to 15 s each on 4 vCPUs (AMD EPYC).", "Our DFT code, r²SCAN single point with band energies (16 atoms, 54 k-points, bands at 69 k-points): 7 s on 16 vCPUs (AMD EPYC).", "Our DFT code, r²SCAN single point with band energies (16 atoms, 54 k-points, bands at 16 k-points): 9 s on 4 vCPUs (AMD EPYC).", "Our DFT code, r²SCAN+SOC single point with band energies (16 atoms, 45 k-points, bands at 12 k-points): 8 s on 16 vCPUs (AMD EPYC).", "Together these used 11 vCPU-minutes."]}}